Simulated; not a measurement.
{"formula": "AgMoF6", "space_group": "P-1", "property": "electronic permittivity and Born charges", "method": {"name": "HSE06 perturbation theory, with the ions held, on the structure from r²SCAN+U (U = 2.7 eV on Mo), in its magnetic order", "program": "dft", "known_error": "In our tests of HSE06 on 15 magnetic insulators, beside four in which it gave no value or didn't finish, the electronic permittivity was typically 6% from the measured one, and no crystal's mean error was much over 10%, except in two compounds of Eu, whose values were 20 and 51% too high, but no tested crystal had a moment on a 4d or 5d metal."}, "notes": ["The indices and the reflectance, at normal incidence, hold well below the gap and above the vibrations, and the polarisability is by Clausius and Mossotti's relation. A single permittivity is a mean over directions, and the single index and the reflectance follow from the mean electronic permittivity. The principal indices are listed lowest first, and the birefringence is their spread.", "Tensors have x along a and y in the plane of a and b, and a Born tensor is that of the atom at its site's listed position, with a row for each direction of the field. An element's sites are numbered in the structure's order.", "The structure's stability wasn't tested in HSE06.", "The remaining notes are on the crystal's structure and ground state.", "The gap in r²SCAN+U may be too narrow, but a U on Mo or W can also open a gap in a crystal that is really a metal.", "r²SCAN+U can choose the wrong magnetic order, or give one to a crystal that really has none.", "A U can give moments to a compound with one d electron that really has none, as it does the metal SrVO₃, and VO₂, whose ions really pair."], "caution": "Some of these results are doubtful; see the notes after them.", "values": {"electronic_permittivity": 2.54, "refractive_index": 1.59, "principal_refractive_indices": [1.573, 1.584, 1.627], "birefringence": 0.054, "reflectance_below_the_gap": 0.053, "electronic_polarisability_Å3_per_formula_unit": 10.1, "electronic_permittivity_tensor": [[2.48, 0, 0.01], [0, 2.51, 0.01], [0.01, 0.01, 2.65]], "born_charges_e": [{"site": "Ag", "mean": 1.4, "tensor": [[1.33, -0.16, -0.08], [0.17, 1.27, -0.04], [-0.05, -0.04, 1.6]]}, {"site": "Mo", "mean": 5.27, "tensor": [[5.21, 0.27, 0.01], [-0.38, 5.27, 0.14], [0.17, 0.09, 5.33]]}, {"site": "F1", "mean": -1.11, "tensor": [[-1.6, 0.11, -0.81], [0.17, -0.61, 0.11], [-0.79, 0.11, -1.11]]}, {"site": "F2", "mean": -1.12, "tensor": [[-0.92, -0.51, 0.57], [-0.44, -1.2, 0.65], [0.48, 0.61, -1.22]]}, {"site": "F3", "mean": -1.11, "tensor": [[-0.75, 0.34, 0.28], [0.38, -1.46, -0.81], [0.25, -0.75, -1.13]]}]}, "structure": {"cell": {"a": 5.108, "b": 5.257, "c": 6.091, "alpha": 116.05, "beta": 90.23, "gamma": 118.69}, "sites": [["Ag", "1a", 0, 0, 0], ["Mo", "1f", 0.5, 0, 0.5], ["F", "2i", 0.122, 0.8403, 0.2884], ["F", "2i", 0.287, 0.8503, 0.7178], ["F", "2i", 0.4366, 0.5746, 0.2909]], "relaxed_in": "r²SCAN+U (U = 2.7 eV on Mo)", "starting_structure": "a guess, made by putting other elements into another crystal's structure, and relaxing or resizing it with learned potentials"}, "ground_state": {"method": "r²SCAN+U", "program": "dft", "energy_above_hull_meV_per_atom": 0, "magnetic_order": "ferromagnetic", "kind_of_order_is_decided_in_this_method": false}, "notes_on_the_results": {"notes": ["Where the gap without exact exchange is narrow or closed, as it is here, HSE06's electronic permittivity can be far off.", "The remaining notes are on the crystal's structure and ground state.", "The magnetic order is undecided, since the lowest states are too close to rank with confidence.", "The gap depends on the order: in r²SCAN+U and on the same k-points, another state, with opposed spins and no net moment, has a gap that is 0.24 eV wider."]}, "run_times": {"this_property": ["HSE06 single point (8 atoms, 80 k-points, spin-polarised): 2.4 min on 16 vCPUs (AMD EPYC).", "HSE06 DFPT permittivity and Born charges with their ground state (8 atoms, 80 k-points, further k-points of its own for the field's response, spin-polarised): 4.2 min on 32 vCPUs (AMD EPYC).", "Together these used 2.9 vCPU-hours."]}}